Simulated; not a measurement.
{"formula": "Sc4Ag3Al", "space_group": "P4/mmm", "property": "plasma frequency and Fermi velocity", "method": {"name": "r²SCAN", "program": "The DFT code and BoltzTraP2 26.3.1", "known_error": "In our tests on 28 metals, its plasma frequencies missed the measured ones by 13% in the median and were mostly too high, most of all in the magnets Fe and FeSn, at 1.7 and 2.6 times the measured."}, "notes": ["BoltzTraP2 interpolated the bands from 330 irreducible k-points. The sums over the Fermi surface are at 300 K, without spin–orbit coupling. The plasma frequency is Drude's, unscreened. All electrons are taken to have one mean free path λ, which isn't calculated. Correlations that make electrons heavier are left out."], "values": {"plasma_frequency_eV": 3.96, "rms_fermi_velocity_1e5_m_per_s": 4.29, "resistivity_times_mean_free_path_1e-16_ohm_m2": 14.3, "lowest_plasma_frequency_eV": 2.85, "highest_plasma_frequency_eV": 4.41, "resistivity_times_mean_free_path_along_best_axis_1e-16_ohm_m2": 11.9, "resistivity_times_mean_free_path_along_worst_axis_1e-16_ohm_m2": 23.9}, "structure": {"cell": {"a": 3.416, "c": 13.573}, "sites": [["Sc", "2g", 0, 0, 0.1253], ["Sc", "2g", 0, 0, 0.3752], ["Ag", "1c", 0.5, 0.5, 0], ["Ag", "2h", 0.5, 0.5, 0.2539], ["Al", "1d", 0.5, 0.5, 0.5]], "relaxed_in": "r²SCAN", "starting_structure": "a calculated one from the Alexandria database"}, "ground_state": {"method": "r²SCAN", "program": "dft", "energy_above_hull_meV_per_atom": 1, "magnetic_order": "none"}, "notes_on_the_results": {"notes": ["The plasma frequency is 4.41 eV in the ab plane and 2.85 along c, with a root mean square of 3.96. On their own k-mesh, these sums have 0.65 states per eV and atom at the Fermi level.", "The resistivity times λ is 11.9 × 10⁻¹⁶ Ω m² in the ab plane and 23.9 along c, with a harmonic mean of 14.3."]}, "run_times": {"this_property": ["r²SCAN single point with band energies, 2 runs (8 atoms, 256 k-points): 13 s (bands at 63 k-points) and 19 s (bands at 144 k-points) on 4 vCPUs (AMD EPYC).", "r²SCAN single point with band energies, 3 runs (8 atoms, 256 k-points): from 8 s (bands at 330 k-points) to 13 s (bands at 320 k-points) on 16 vCPUs (AMD EPYC), summing to 32 s.", "BoltzTraP2, band interpolation and Boltzmann transport, 3 runs (8 atoms, 8 bands): from 5 s (63 irreducible k-points) to 7 s (330 irreducible k-points) on 4 vCPUs (AMD EPYC), summing to 19 s.", "Together these used 12 vCPU-minutes."]}}